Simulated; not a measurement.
{"formula": "Ti8C3O3N", "space_group": "R-3m", "property": "electric field gradients and quadrupole couplings", "method": {"name": "r²SCAN", "program": "dft", "known_error": "In our tests on 74 crystals, 83 quadrupole couplings of various elements lay typically 10% from the measured ones, and within 25% four times in five, though small ones can be far off."}, "notes": ["The gradients are for atoms at rest. Vzz is the tensor's principal value of largest size. A coupling is the size of eQVzz/h, for the isotope's tabulated quadrupole moment Q (Stone, IAEA, INDC(NDS)-0833, 2021). A site's number counts its element's sites in the structure's order."], "caution": "Some of these results are doubtful; see the notes after them.", "values": {"sites": {"Ti1": {"Vzz_1e21_V_per_m2": 2.13, "asymmetry": 0.0, "isotope": "49Ti", "quadrupole_coupling_size_MHz": 12.7, "highest_NQR_line_MHz": 2.73}, "Ti2": {"Vzz_1e21_V_per_m2": 1.47, "asymmetry": 0.44, "isotope": "49Ti", "quadrupole_coupling_size_MHz": 8.77, "highest_NQR_line_MHz": 1.84}, "C": {"Vzz_1e21_V_per_m2": 0.41, "asymmetry": 0.29}, "O": {"Vzz_1e21_V_per_m2": 0.89, "asymmetry": 0.12, "isotope": "17O", "quadrupole_coupling_size_MHz": 0.548, "highest_NQR_line_MHz": 0.164}, "N": {"Vzz_1e21_V_per_m2": 0.27, "asymmetry": 0.0, "Vzz_axis": "along c", "isotope": "14N", "quadrupole_coupling_size_MHz": 0.133, "highest_NQR_line_MHz": 0.1}}}, "structure": {"cell": {"a": 6.067, "c": 14.794}, "sites": [["Ti", "6c", 0, 0, 0.2415], ["Ti", "18h", 0.1656, 0.8344, 0.5779], ["C", "9d", 0.5, 0, 0.5], ["O", "9e", 0.5, 0, 0], ["N", "3b", 0, 0, 0.5]], "relaxed_in": "r²SCAN", "starting_structure": "a calculated one from the Alexandria database"}, "ground_state": {"method": "r²SCAN", "program": "dft", "energy_above_hull_meV_per_atom": 25, "magnetic_order": "none"}, "notes_on_the_results": {"notes": ["By Löwdin's projections, N's p orbital along the axis of Vzz holds 1.43 electrons, and the two across it 1.41 each on average. These counts move charge from anions to cations, so they compare only between sites with like neighbours, and to about 0.03 electron. In our tests an imbalance of under 0.2 electron followed the gradient poorly.", "At Ti1, Ti2, C and O, a coarser mesh of k-points may change the gradient by up to a quarter, or by 0.04 × 10²¹ V/m² where it is small."]}, "run_times": {"this_property": ["r²SCAN single point with electric field gradients (15 atoms, 11×11×11 k-mesh): 14 s on 16 vCPUs (AMD EPYC).", "r²SCAN single point with electric field gradients (15 atoms, 8×8×8 k-mesh): 21 s on 4 vCPUs (AMD EPYC).", "r²SCAN single point (15 atoms, 8×8×8 k-mesh): 31 s on 4 vCPUs (AMD EPYC).", "Together these used 7.2 vCPU-minutes."]}}